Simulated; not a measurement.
{"molecule": "PH(OH)", "what": "The cross section and rate for the ionisation of hydrido(hydroxo)phosphorus by electrons, with its polarisability, in the gas", "formula": "H2OP", "ligands": {"OH": "hydroxo"}, "about": "Each species is calculated as one molecule in vacuum, in its lowest form found. Molecules are chosen to fill series, and some have never been made.", "series": ["The ions of MH(OH), in the gas", "The ions of PHX, in the gas", "The ions of PHₙ(OH), in the gas", "The ions of PH₂₋ₙ(OH)ₙ, in the gas"], "method": {"structure": "The lowest form found of the neutral, a doublet, from starts that the learned potential OrbMol-v2 proposed. It was relaxed in ωB97X-D3(BJ), in PySCF.", "cross_section": "The binary-encounter-Bethe (BEB) model of Kim and Rudd (Phys. Rev. A 50, 3954), a formula with no fitted constant, on the binding and kinetic energies of Hartree–Fock orbitals from PySCF 2.15.1. Those are in def2-TZVP. The level with the largest share (96%) of the orbital that ωB97X-D3(BJ)'s ion lacks is moved to ωB97M-V's vertical ionisation energy, as is any that lies above that, and the others keep Hartree–Fock's energies, which are often too deep. The rates depend strongly on those levels, so they're rougher than the peak. It's the total over all the ions that a collision gives, but leaves out excitation followed by autoionisation. Orbitals of like energies are listed together. Atoms beyond Ne have that basis uncontracted, and SBKJC core potentials, after Huo and Kim (Chem. Phys. Lett. 319, 576). Ionisation from those cores is left out.", "on_G₀W₀'s_levels": "The same sum, on ωB97X-D3(BJ)'s orbitals in that basis, with their binding energies from PySCF's G₀W₀ (density-fitted, by analytic continuation), and with no level moved. Each estimates a band of the photoelectron spectrum, without spin–orbit coupling, though beyond about 20 eV a real band often breaks up into satellites. Levels that DFT puts deeper than 40 eV only keep DFT's energies, and are marked so. A level's make-up is Löwdin's, in the free atoms' orbitals. Each spin has levels of its own, which only roughly stand for the ion's multiplets.", "dipole_and_polarisability": "ωB97M-V without its VV10 term, in PySCF, with all electrons in x2c-TZVPPall and diffuse functions. The polarisability is the electronic part alone, from the dipole in small static fields."}, "checks_against_measurements": ["On 13 measured peak cross sections of main-group molecules (etchants, CO2 and halides of Si, Ga, Ge and Sn), BEB on Hartree–Fock's levels is off by a mean of 1.54 Å² (20.6%), and it misses the limits that were set beforehand (20% in values, 50% in their differences, and 85% of those with the right sign). Its mean signed error is -9.8%, and its largest is 3.71 Å². Its differences between related molecules are 38% off, and 10 of the 11 that are clearly not zero have the right sign. On those 13, BEB on G₀W₀'s levels is off by 22.7%, and misses the limits too. On 7 more (alcohols, oxides of nitrogen and C2H2), which are too few to judge, the two are off by 12.5% and 20.6%, or 16.1% and 19.5% with a rough value for SiMe4.", "The rates, and the cross sections away from the peak, aren't checked.", "On 240 measured photoelectron bands up to 20 eV, of 50 small closed-shell molecules with no metal (matched in order), G₀W₀ is off by a mean of 0.24 eV (1.6%) and at most 1.0 eV, which passes the limit of 3% that was set beforehand. On 58 measured first bands of closed shells, many with heavy atoms, G₀W₀ is off by a mean of 0.15 eV (1.3%) and at most 0.5 eV, which passes the limit of 3% that was set beforehand. Radicals' aren't checked.", "On 16 measured polarisabilities (of hydrides, halides, three metallocenes and OsO4), ωB97M-V is off by a mean of 0.31 Å³ (3.6%), which passes the limit of 6% that was set beforehand, as do its trends. It had no case like this one, so this counts as unchecked."], "vertical_ionisation_energy_eV": {"ωB97M-V": 8.36, "PBE0-D3(BJ)": 8.63, "r²SCAN-D4": 8.66, "B2GP-PLYP-D3(BJ)": 8.45, "CCSD(T)": 8.43}, "Hartree–Fock_orbitals_[binding_eV,kinetic_eV,electrons]": [[9.2, 24.4, 1, "moved to the ionisation energy"], [10.9, 22.8, 1], [11.5, 24.6, 1], [14.4, 54.3, 1], [15.9, 37.4, 1], [15.9, 54.0, 1], [16.2, 42.0, 1], [17.5, 46.3, 1], [18.1, 46.8, 1], [21.9, 31.0, 1], [23.1, 25.6, 1], [37.3, 69.3, 2], [560.1, 794.4, 2]], "BEB_cross_section_Å²": {"10 eV": 0.199, "12 eV": 0.531, "15 eV": 1.18, "20 eV": 2.32, "30 eV": 4.03, "50 eV": 5.36, "70 eV": 5.61, "100 eV": 5.43, "200 eV": 4.28, "500 eV": 2.51, "1000 eV": 1.52}, "its_peak": {"eV": 72, "Å²": 5.62}, "BEB_rate_coefficient_for_Maxwellian_electrons_m³_per_s": {"kT = 2 eV": {"value": 2.7e-16, "with_the_methods'_highest_and_lowest_ionisation_energies": [2.3e-16, 2.7e-16]}, "kT = 3 eV": {"value": 1.7e-15, "with_the_methods'_highest_and_lowest_ionisation_energies": [1.6e-15, 1.7e-15]}, "kT = 5 eV": {"value": 9.2e-15, "with_the_methods'_highest_and_lowest_ionisation_energies": [8.7e-15, 9.2e-15]}, "kT = 10 eV": {"value": 4.2e-14, "with_the_methods'_highest_and_lowest_ionisation_energies": [4.1e-14, 4.2e-14]}}, "on_G₀W₀'s_levels": {"G₀W₀_levels_[binding_eV,kinetic_eV,electrons,make-up]": [[8.5, 26.6, 1, "82% P 3p"], [10.7, 26.3, 1, "47% P 3p, 21% P 3s"], [11.2, 27.6, 1, "45% P 3p"], [13.2, 53.0, 1, "87% O 2p"], [14.1, 52.5, 1, "82% O 2p"], [15.0, 42.1, 2, "54% O 2p, 24% P 3p"], [16.3, 43.9, 1, "47% O 2p"], [16.7, 45.2, 1, "50% O 2p"], [20.5, 29.8, 1, "40% O 2p, 36% P 3s"], [21.0, 26.9, 1, "44% P 3s, 33% O 2p"], [32.3, 69.4, 2, "70% O 2s"], [523.8, 793.8, 2, "100% O 1s", "DFT's"]], "BEB_cross_section_Å²": {"10 eV": 0.16, "12 eV": 0.494, "15 eV": 1.17, "20 eV": 2.46, "30 eV": 4.31, "50 eV": 5.74, "70 eV": 6.01, "100 eV": 5.81, "200 eV": 4.58, "500 eV": 2.68, "1000 eV": 1.62}, "its_peak": {"eV": 72, "Å²": 6.01}, "BEB_rate_coefficient_for_Maxwellian_electrons_m³_per_s": {"kT = 2 eV": 2.5e-16, "kT = 3 eV": 1.7e-15, "kT = 5 eV": 9.5e-15, "kT = 10 eV": 4.5e-14}, "agreement": "Its first level, at 8.54 eV, is 2% above ωB97M-V's vertical ionisation energy. Its peak is 7% above that on Hartree–Fock's levels, and its rate at kT = 3 eV is 2% below theirs."}, "in_ωB97M-V": {"dipole_moment_D": 1.02, "mean_polarisability_Å³": 4.98}, "atoms_in_ωB97X-D3(BJ)_Å": "P 0.000 0.000 0.000; H 0.986 -0.751 0.694; O -0.833 -1.335 -0.498; H -1.598 -1.080 -1.024", "run_times": ["ωB97X-D3(BJ) relaxations of a neutral species, with its vibrations, and its single points in four functionals and with spin–orbit coupling, and its ions at that structure, its Hartree–Fock orbitals and its dipole in small fields, in PySCF (4 atoms): 109 s on 4 vCPUs (AMD EPYC).", "ωB97X-D3(BJ) single points of a neutral and its cation, with the neutral's Hartree–Fock orbitals and G0W0 levels, in PySCF (4 atoms): 16 s on 4 vCPUs (AMD EPYC)."]}